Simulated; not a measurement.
{"formula": "K3LuSi2O7", "space_group": "P6_3/mmc", "property": "dielectric response", "method": {"name": "r²SCAN perturbation theory, at 0 K", "program": "dft", "known_error": "In our tests against measurements, in r²SCAN, electronic permittivities of main-group and closed-shell compounds were typically 4% too high (65 crystals)."}, "notes": ["The indices and the reflectance, at normal incidence, hold well below the gap and above the vibrations, and the polarisability is by Clausius and Mossotti's relation. A single permittivity is a mean over directions, and the single index and the reflectance follow from the mean electronic permittivity. The principal indices are listed lowest first, and the birefringence is their spread.", "Tensors have x along a and y in the plane of a and b, and a Born tensor is that of the atom at its site's listed position, with a row for each direction of the field. An element's sites are numbered in the structure's order.", "The listed frequencies are harmonic, at Γ and transverse, with each degenerate set given once, and a negative one is imaginary. Stability away from Γ wasn't calculated.", "The remaining notes are on the crystal's structure and ground state.", "The gap in r²SCAN is typically 20 to 30% too narrow, by our tests."], "structure": {"cell": {"a": 5.723, "c": 13.979}, "sites": [["K", "2b", 0, 0, 0.25], ["K", "4f", "1/3", "2/3", 0.5892], ["Lu", "2a", 0, 0, 0], ["Si", "4f", "1/3", "2/3", 0.1318], ["O", "2c", "1/3", "2/3", 0.25], ["O", "12k", 0.1781, 0.3562, 0.0952]], "relaxed_in": "r²SCAN", "starting_structure": "a measured one from the Crystallography Open Database"}, "values": {"static_permittivity": null, "electronic_permittivity": 2.64, "ionic_permittivity": null, "refractive_index": 1.62, "principal_refractive_indices": [1.617, 1.627, 1.627], "birefringence": 0.01, "reflectance_below_the_gap": 0.056, "electronic_polarisability_Å3_per_formula_unit": 16.7, "static_permittivity_tensor": null, "electronic_permittivity_tensor": [[2.65, 0, 0], [0, 2.65, 0], [0, 0, 2.61]], "born_charges_e": [{"site": "K1", "mean": 1.17, "tensor": [[1.03, 0, 0], [0, 1.03, 0], [0, 0, 1.46]]}, {"site": "K2", "mean": 1.14, "tensor": [[1.24, 0, 0], [0, 1.24, 0], [0, 0, 0.93]]}, {"site": "Lu", "mean": 3.81, "tensor": [[3.95, 0, 0], [0, 3.95, 0], [0, 0, 3.53]]}, {"site": "Si", "mean": 3.24, "tensor": [[3.11, 0, 0], [0, 3.11, 0], [0, 0, 3.51]]}, {"site": "O1", "mean": -2.02, "tensor": [[-1.17, 0, 0], [0, -1.17, 0], [0, 0, -3.73]]}, {"site": "O2", "mean": -1.95, "tensor": [[-1.42, 0, 0], [0, -2.75, -0.65], [0, -0.57, -1.69]]}], "infrared_active_frequencies_cm-1": [87, 119, 145, 157, 181, 199, 233, 351, 457, 510, 878, 929, 1045], "permittivity_that_each_adds": null, "other_optical_frequencies_cm-1": [-34, 56, 104, 111, 112, 118, 127, 128, 129, 139, 142, 156, 158, 158, 163, 176, 184, 191, 249, 311, 342, 372, 376, 388, 484, 490, 513, 514, 641, 648, 928, 935, 936, 942, 961, 975, 1102], "highest_polar_longitudinal_frequency_cm-1": 1102}, "ground_state": {"method": "r²SCAN", "program": "dft", "energy_above_hull_meV_per_atom": 0, "magnetic_order": "none"}, "notes_on_the_results": {"notes": ["The static permittivity is too unsure to count as a result. A vibration at Γ is imaginary, at 34i cm⁻¹, so in r²SCAN the crystal would distort, unless zero-point motion or heat holds it. The ions' response holds only at a minimum. Moving the atoms along the vibration at 34i cm⁻¹ would lower the space group to Cmcm, or further, depending on how its components are combined. As calculated, the static permittivity would be 8.16 in the plane of a and b and 7.13 along c, with a mean of 7.82.", "The lowest optical vibration's kinetic energy is 64% O and 34% K, and the highest one's 78% O and 22% Si.", "By site, the lowest vibration's kinetic energy is 48% O2, 28% K1 and 15% O1.", "The structure's symmetry forbids piezoelectricity."]}, "run_times": {"this_property": ["r²SCAN DFPT Γ-point phonons, permittivity and Born charges with their ground state (26 atoms, 32 k-points, further k-points of its own for the field's response): 54 s on 16 vCPUs (AMD EPYC)."]}}